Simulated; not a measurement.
{"film": "amorphous In–Zn oxide (In:Zn = 1:5)", "defect": "an oxygen vacancy", "series": "Oxygen vacancies in amorphous In–Zn oxide (In:Zn = 1:5), from site to site", "method": "Plane-wave PAW DFT in our DFT code, at the one k-point (¼, ¼, ¼) and at the film's own fixed lattice. r²SCAN found the structures, with the middle of a smooth cutoff at 330 eV in the searches and then at 540 eV. HSE06, DD-PBE0 and HISS are single points at those structures, at 510 eV. DD-PBE0 has 1/ε∞ = 0.253 of exact exchange, by the film's calculated ε∞, and HISS is a double range-separated hybrid. An even number of electrons was relaxed without spin, and then tested for a lower magnetic state in r²SCAN, but in the hybrids only at saddles with a narrow gap. \"HSE06, relaxed\" is no single point, but has each structure converged again in HSE06. At each charge DFT relaxed starting structures about the site, and for a full shell that stayed there a learned potential proposed more. The lowest form at the site was taken, which needn't be the lowest in the cell. Where hops were searched, it then settled, step by step, into any lower minimum that it reaches with its electrons kept, either over less than 0.2 eV or, if that minimum is no hop away, by a way no higher than its lowest hop. Values are for the settled form unless they say otherwise. A vacancy lies at that O site of the perfect film which is left over when all O are matched to those by the least movement, so it can move while trapped electrons stay on some of the same metals. An ionised one often settles at another site, and its main level then includes that move. Annealing, which wasn't done, would let an ionised one find lower sites and the glass close up further about it, and so raise its levels. A formation energy has the Fermi level at the conduction edge, counts O from ½O₂ and H from ½H₂ at rest, and has Kumagai and Oba's correction for a charge's images. A level (q/q′) is the Fermi level at which those charges tie. Levels are counted from the same method's conduction edge in the perfect cell, with its atoms at rest, so a negative one is in the gap and a positive one in the band. That edge is at Γ, from a 2×2×2 mesh. Electrons that spread over more than a quarter of the atoms are the band's, and give no value. Atoms' shares and charges, lengths and harmonic wavenumbers are r²SCAN's. A free energy adds the ideal gas and three modes for each atom that comes or goes, and no other change in the film's vibrations or edges. To see whether the glass itself had relaxed, each full shell's form was undone, with any missing O put back in the best of up to 25 holes. A form one hop away wasn't, and may include such a gain. It's the end of one of the lowest few hops, and others may end lower. In, Ga and Zn count as bonded to O within 2.65, 2.35 and 2.5 Å, and to H within 2.45, 2.2 and 2.25. A bond to O is broken or made if it passes that by 0.15 Å on both sides. Coordinates are in Å from the O, the vacant site, the H or the middle of two H.", "film's_making": "The film is modelled by 6 cubic, periodic and stoichiometric cells of 150 atoms, with no surface and no hydrogen of their own. A learned potential cooled each from a melt, at 30 K/ps from 1,900 to 700 K, at no pressure. Most compositions were cooled more slowly, but those like this one then tend to crystallise. 2 more of this film's cells were dropped for beginning to crystallise. r²SCAN relaxed the cells to zero pressure, though a cube keeps a shear stress of about 1 GPa, and aged them: it put a vacancy (neutral, and +2) or a proton at each O, or a hydride beside each metal atom, relaxed, undid that and relaxed again, and kept any form that was over 0.04 eV lower with no O–O or metal–metal bond. A wider search can still find lower ones. A sputtered or ALD film isn't made so, and its structure may differ.", "known_errors": "At 34 sites r²SCAN's search was repeated with twice the effort and another seed. Of their 60 forms, 49 kept their energy within 0.05 eV. Seven came out lower, by up to 0.4 eV (about 30% of r²SCAN's gap), and four higher, by up to 0.75. Forms in five compositions were relaxed again in cells eight times as large, in r²SCAN at the lower cutoff and with no new search. Some bare vacancies then gave their electrons to the band, and fell by 0.4 to 1.5 eV (30% of r²SCAN's gap or more), so the small cell can hold forms that a film wouldn't. They were all three neutral ones whose filled level lay within 0.3 eV of the conduction edge, three of 13 from there to 0.7, and seven of nine at +1 within 0.6, but none of 13 deeper forms. With electrons kept at the defect, 39 levels moved by 0.05 eV (root mean square; 4% of that gap), and 81 formation energies by 0.06, but 20 others, in which more than five atoms move over 0.5 Å, by 0.18 (15%). At the same structures, 16 r²SCAN levels differed in VASP by 0.04 eV, and 40 formation energies by 0.07 (root mean squares; 3 and 5% of the gap). From each method's conduction edge, 29 levels lay on average 0.57 eV higher in r²SCAN than in the RPA with G₀W₀'s edge, and 0.40 higher in HSE06 (19 and 14% of G₀W₀'s gap). DD-PBE0's and HISS's differed from the RPA's by 2 and 5% of it (root mean squares), though their gaps are 17% wider. Where the ionised vacancy barely stays at its site, how far it settles depends on the search. ", "lab_check": "We found no measured thermodynamic level or formation energy of this defect in an amorphous film, so those and their trends with composition are unchecked. In crystalline ZnO, each method makes the vacancy deep, with no stable +1 charge, as is observed. Its filled level's depth there was 32% (1.0 eV) less than its absorption peak's energy in HSE06, which misses our bar of 0.8 eV, and 9 to 11% less in DD-PBE0 and HISS. With no bar set, 53 neutral vacancies' filled levels in amorphous InGaZnO₄ were compared with the mean optical depths of states in two sorts of transistor, which were put down to vacancies only by comparison with DFT. On average HSE06's were 17 and 31% too shallow, DD-PBE0's 36 and 13% too deep, and HISS's within 15%. HSE06's gap of amorphous InGaZnO₄ is 21% under measured ones, and DD-PBE0's and HISS's are 8 to 9% over.", "cell": {"atoms": "In12 Zn60 O78", "side_Å": 12.24, "film's_density_g/cm³": 5.92}, "site": "cell 2, site 94 (Zn4), an O that was chosen at random, apart from its cell's others", "that_O_in_the_perfect_film": {"its_metals_(and_how_many_O_each_has)": "Zn at 1.93 Å (4 O), Zn at 1.99 Å (4 O), Zn at 2.04 Å (4 O), Zn at 2.07 Å (5 O)", "Bader_charge_e": -1.29, "electron's_potential_energy_over_the_mean_at_O_eV": 0.25, "atoms_within_3.5_Å_xyz": "O 0.00 0.00 0.00; Zn 1.32 0.10 -1.40; Zn -0.98 -1.73 -0.01; Zn 0.77 -0.68 1.76; Zn -1.09 1.74 -0.27; O -0.93 -1.61 2.00; O 0.01 2.65 1.22; O 2.24 1.77 -0.83; O -2.72 1.06 0.84; O 2.17 -1.72 -1.54; O 0.51 -0.45 -3.12; Zn -2.30 -0.25 2.23; O 0.19 -3.21 -0.46; O -1.24 2.06 -2.25; O 1.62 0.83 2.82; In 2.11 2.31 1.26; O -2.80 -1.82 -0.57; O 2.37 -1.78 1.71; Zn -0.25 1.80 2.97"}, "cell's_gap_eV": {"r²SCAN": 0.86, "HSE06": 1.95, "DD-PBE0": 2.67, "HISS": 2.81, "HSE06, relaxed": 1.99}, "calculated_static_permittivity_in_the_correction": 12.1, "charges": [{"charge": "+2", "starting_structures": "29, of which 2 went to another place or bonding", "has_settled_at_another_O_site": {"its_metals_(and_how_many_O_each_has)": "Zn at 1.97 Å (4 O), Zn at 1.99 Å (4 O), In at 2.04 Å (5 O), In at 2.35 Å (6 O)", "Bader_charge_e": -1.29, "electron's_potential_energy_over_the_mean_at_O_eV": -0.02}, "from_the_chosen_site_Å": 3.19, "film's_change": {"furthest_move": "O by 2.09 Å", "move_over_0.5_Å": "6 O, 5 Zn and 1 In", "bonds_broken": "2 In–O and 5 Zn–O", "bonds_made": "1 In–O and 7 Zn–O"}, "atoms_within_3.5_Å_xyz": "In -1.52 0.92 -0.27; O -0.90 0.41 1.87; Zn 0.81 -0.51 -1.95; O 1.44 -1.40 1.42; Zn 1.02 0.33 2.30; O 0.14 -2.17 -1.33; In -0.11 -2.74 0.79; O -2.02 -0.26 -2.01; O 2.57 -0.09 -1.31; Zn 3.00 -0.82 0.51; O -1.06 2.51 -1.80; O -2.20 -2.42 0.21; O -1.87 2.72 0.81; O 0.52 0.77 -3.33; Zn -1.80 -2.23 -1.98", "formation_energy_eV": {"r²SCAN": 2.25, "HSE06": 2.43, "DD-PBE0": 3.08, "HISS": 3.41, "HSE06, relaxed": 2.46}, "of_which_the_images'_correction_in_r²SCAN_eV": 0.35, "a_lower_form_one_hop_away": {"hop": "the vacancy moves", "barrier_in_r²SCAN_eV": 1.47, "formation_energy_eV": {"r²SCAN": 1.95, "HSE06": 2.19, "DD-PBE0": 2.84, "HISS": 3.26, "HSE06, relaxed": 2.2}}, "formation_energy_at_the_chosen_site,_before_it_settles_eV": {"r²SCAN": 2.49, "HSE06": 2.66, "DD-PBE0": 3.31, "HISS": 3.6, "HSE06, relaxed": 2.69}}, {"charge": "+1", "starting_structures": "4, of which 4 gave electrons to the conduction band", "no_form": "r²SCAN found none here, and the hybrids weren't tried."}, {"charge": "0", "starting_structures": "32, of which 9 gave electrons to the conduction band", "trapped_electrons": {"of_the_highest_filled_level": "Zn with 3 O has 17% (and gains 0.52 e), Zn with 3 O has 11% (and gains 0.29 e), Zn with 3 O has 10% (and gains 0.28 e)", "closest_of_those_metals": "Zn–Zn at 2.57 Å, against 2.70 in the perfect film"}, "film's_change": {"furthest_move": "Zn by 0.43 Å"}, "atoms_within_3.5_Å_xyz": "Zn 1.05 -0.05 -1.09; Zn -0.87 -1.63 -0.04; Zn 0.86 -0.69 1.61; Zn -1.22 2.02 -0.35; O -0.88 -1.54 1.97; O 2.15 1.69 -0.81; O -0.02 2.61 1.18; O -2.66 1.11 0.81; O 0.48 -0.43 -3.01; O 2.14 -1.74 -1.50; Zn -2.28 -0.22 2.22; O 0.19 -3.23 -0.44; O -2.71 -1.77 -0.56; O 1.59 0.80 2.81; In 2.10 2.29 1.26; O -1.30 2.11 -2.29; Zn -0.25 1.77 2.96; O 2.42 -1.84 1.73", "trapped_electrons'_Kohn–Sham_level_eV": {"r²SCAN": -0.32, "HSE06": -0.88, "DD-PBE0": -1.55, "HISS": -1.33, "HSE06, relaxed": -0.88}, "formation_energy_eV": {"r²SCAN": 3.73, "HSE06": 3.54, "DD-PBE0": 3.56, "HISS": 4.0, "HSE06, relaxed": 3.53}}], "level_(+2/0)_from_the_conduction_edge_eV": {"r²SCAN": 0.74, "HSE06": 0.55, "DD-PBE0": 0.24, "HISS": 0.3, "HSE06, relaxed": 0.54}, "that_level_with_the_lower_forms_one_hop_away_eV": {"r²SCAN": 0.89, "HSE06": 0.68, "DD-PBE0": 0.36, "HISS": 0.37, "HSE06, relaxed": 0.66}, "stable_charge_at_the_conduction_edge,_before_any_hop": {"r²SCAN": "+2", "HSE06": "+2", "DD-PBE0": "+2", "HISS": "+2", "HSE06, relaxed": "+2"}, "those_methods_agree_on_it": true, "levels_with_every_charge_at_the_chosen_site_eV": {"(+2/0)": {"r²SCAN": 0.62, "HSE06": 0.44, "DD-PBE0": 0.13, "HISS": 0.2, "HSE06, relaxed": 0.42}}, "note_on_the_runs": "A run of rough relaxations has up to four, with the time of all and the steps of the longest.", "run_times": ["rough r²SCAN relaxations of a search, in our DFT code, 37 runs (149 to 150 atoms): 43 to 769 s each on 4 vCPUs (AMD EPYC, Intel Xeon).", "relaxations with a learned potential, and not DFT, 2 runs (149 atoms): 4 to 6 s each on one shared H100.", "r²SCAN relaxation and single point, in our DFT code, 5 runs (149 to 150 atoms): 249 to 803 s each on 8 vCPUs (Intel Xeon).", "single points in HSE06, DD-PBE0, HISS, with the search for lower states, in our DFT code, 2 runs (149 atoms): 498 to 622 s each on 16 vCPUs (AMD EPYC, Intel Xeon).", "HSE06 relaxation and single point, in our DFT code, 3 runs (149 atoms): 304 to 722 s each on 16 vCPUs (AMD EPYC, Intel Xeon).", "single points in HSE06, DD-PBE0, HISS, with the search for lower states, in our DFT code, 2 runs (149 to 150 atoms): 39 to 47 s each on one H100.", "the molecule O₂ in each method, in our DFT code (2 atoms): 44 s on one H200.", "r²SCAN force constants by finite differences, in our DFT code (150 atoms): 228 s on 8 vCPUs (Intel Xeon).", "HSE06 relaxation and single point, in our DFT code (150 atoms): 25 s on one H100.", "single points in r²SCAN, HSE06, DD-PBE0, HISS, with the search for lower states, in our DFT code (150 atoms): 101 s on one H100.", "single points in HSE06, with the search for lower states, in our DFT code (150 atoms): 36 s on one H100."]}